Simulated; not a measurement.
{"film": "amorphous Ga–Zn oxide (Ga:Zn = 2:1)", "defect": "one added H", "method": "Plane-wave PAW DFT in VASP 6.6.1, with the potentials In_d, Ga_d_GW, Zn, O and H, at 450 eV, in a periodic amorphous cell of about 72 metal atoms, made self-consistent at the one k-point (¼, ¼, ¼). Each run begins with a rough one in PBEsol, which in a charged cell gives a BRMIX warning, as it starts from neutral atoms. Every run is a single point at a structure that r²SCAN relaxed in our DFT code, in a cell that a learned potential had quenched. A defect's structure is a minimum from a search about one site. It needn't be the lowest there, nor its charge the stable one. The cell has one defect for about 100 O, and a uniform background cancels any charge. Its O are matched to the perfect film's by the least movement, which also names any vacant site, and a distance from the defect is from the nearest of that site and its H. The O K edge is the absorption of X-rays by one O's 1s electron, in the dipole approximation, as the mean of three polarisations. The cell is made self-consistent, without spin, with a whole 1s electron or half of one taken from that O and from the cell, in the meta-GGA r²SCAN or LAK. With that density held, the empty levels are found at four special k-points. A line's energy is its level, plus the cost in total energy of the whole hole in the same functional, plus one constant for each method, which puts crystalline ZnO's highest peak at 537.6 eV, the median of seven published spectra, which span 1.1 eV. Lines are Gaussians, 1 eV wide at half height, and there are no vibrations or excitations of a second electron. Everything is for 528 to 548 eV. The edge is where the cross-section first reaches 0.25 Mb, the mean energy is weighted by it, and a peak is a maximum that stands out by 3% of the highest. An initial-state shift is the depth of r²SCAN's 1s level with no hole, less the mean in the perfect cell. For that, the levels of the half of the atoms that lie furthest from the defect are aligned with the perfect cell's. The O is the hydroxyl's, or at a vacancy the one within 4 Å whose level the vacancy changes most, up or down. It's compared with the O at the same site of the perfect film. A film's spectrum would be the mean over all its O. The initial-state shifts aren't corrected for the charged defect's periodic images or background. In, Ga and Zn count as bonded to O within 2.65, 2.35 and 2.5 Å, and to H within 2.45, 2.2 and 2.25, and H to O within 1.3.", "film's_making": "The film is modelled by 8 cubic, periodic and stoichiometric cells of 168 atoms, with no surface and no hydrogen of their own. A learned potential cooled each from a melt, at 10 K/ps from 1,900 to 700 K, at no pressure. r²SCAN relaxed the cells to zero pressure, though a cube keeps a shear stress of about 1 GPa, and aged them: it put a vacancy (neutral, and +2) or a proton at each O, or a hydride beside each metal atom, relaxed, undid that and relaxed again, and kept any form that was over 0.04 eV lower with no O–O or metal–metal bond. A wider search can still find lower ones. A sputtered or ALD film isn't made so, and its structure may differ.", "known_errors": "At three sites in r²SCAN with a whole hole, a 3×3×3 mesh in place of the four k-points changed the cross-section by 1% on average, and moved the edge and peaks by at most 0.1 eV, though a faint peak can come or go. No larger cell was tried, and no second code has repeated a spectrum.", "lab_check": "Six measured peaks of crystalline β-Ga₂O₃, In₂O₃ and Mg(OH)₂ were compared with our nearest ones. On the scale that we had fixed beforehand, from the highest peaks of ZnO and MgO, r²SCAN's with a whole hole were 1.0 eV off on average, or 30% of the peaks' spacing, which misses our bar of 15%. That matched different peaks of MgO, so after seeing the spectra we set the scale here on ZnO alone. On it the miss is 0.5 eV (15%) with a whole hole in either functional, which is no fresh test. Half a hole does as well on the oxides, but gives no separate first peak in the hydroxide. The heights weren't checked, and we found no measured spectrum of a film like these or of a defect.", "series": "O K edges: added H atoms in amorphous Ga–Zn oxide (Ga:Zn = 2:1)", "cell": {"name": "cell 8, site 148", "atoms_with_no_defect": "Ga48 Zn24 O96", "side_Å": 12.94, "film's_density_g/cm³": 5.08}, "charge": "+1", "hydrogen_is": "a hydroxyl", "atoms_within_4_Å_of_the_defect_or_described_below,_by_their_numbers_in_this_cell,_xyz_in_Å": "H 168: 0.00 0.00 0.00; O 124: -0.14 -0.41 0.89; O 130: 0.70 0.94 -1.28; Zn 57: 1.47 -1.15 1.54; Ga 35: -1.83 -0.75 1.54; O 97: 2.26 -1.34 -0.37; Ga 16: 2.43 0.16 -1.38; Ga 31: 1.36 2.48 -0.11; O 94: -0.51 2.74 0.61; Ga 26: -0.55 1.06 -2.64; O 102: -1.18 -0.68 -2.83; O 116: -2.65 -1.77 0.27; O 96: -2.10 1.66 -1.76; O 157: -2.29 0.91 2.08; Zn 64: -2.55 -1.40 -1.60; Ga 40: -1.03 2.22 2.29; O 78: 3.08 1.61 -0.49; Ga 8: -2.01 3.03 -0.46; O 148: 2.04 2.58 1.62; O 81: 2.93 -0.23 2.37; O 109: -1.59 -1.55 3.18", "about_this_form": ["The film doesn't go back once this defect is undone, so its changes include a lasting rearrangement."], "O": "atom 124", "is": "a hydroxyl's O", "neighbours_(and_how_many_O_each_metal_has)": "Ga at 1.84 Å (4 O), Zn at 1.89 Å (4 O); H at 0.987 Å", "from_the_defect_Å": 0.99, "in_the_perfect_film": "Zn at 1.85 Å (4 O), Ga at 1.86 Å (4 O), Ga at 1.88 Å (4 O)", "moved_from_there_Å": 0.37, "initial-state_shift_in_r²SCAN_eV": 0.73, "of_which_the_change_from_the_perfect_film_eV": 0.97, "absorption_in_the_perfect_film": {"cross-section_in_Mb_at_every_0.5_eV_from_528_eV": {"r²SCAN, whole hole": "0.00 0.00 0.00 0.00 0.00 0.00 0.00 0.02 0.07 0.18 0.38 0.67 0.97 1.02 0.89 0.82 0.82 0.95 1.06 1.00 0.91 0.90 0.86 0.70 0.55 0.46 0.42 0.38 0.38 0.36 0.33 0.33 0.37 0.41 0.41 0.37 0.36 0.37 0.35 0.38 0.45", "r²SCAN, half a hole": "0.00 0.00 0.00 0.00 0.00 0.00 0.01 0.04 0.09 0.17 0.30 0.46 0.66 0.80 0.87 0.90 0.88 0.93 1.05 1.11 1.17 1.20 1.16 1.04 0.82 0.63 0.56 0.55 0.50 0.44 0.41 0.44 0.49 0.51 0.46 0.44 0.43 0.40 0.40 0.47 0.53", "LAK, whole hole": "0.00 0.00 0.00 0.00 0.00 0.00 0.01 0.04 0.10 0.23 0.44 0.75 0.99 0.95 0.80 0.76 0.84 0.97 1.02 0.92 0.85 0.84 0.79 0.67 0.54 0.46 0.41 0.37 0.37 0.36 0.33 0.33 0.37 0.39 0.39 0.35 0.35 0.36 0.35 0.38 0.45"}, "peaks_in_eV_(and_Mb)": {"r²SCAN, whole hole": "534.3 (1.04), 537.0 (1.07), 544.7 (0.42)", "r²SCAN, half a hole": "538.4 (1.20), 544.3 (0.51)", "LAK, whole hole": "534.1 (1.01), 536.9 (1.02), 544.7 (0.40)"}, "edge_eV": {"r²SCAN, whole hole": 532.69, "r²SCAN, half a hole": 532.83, "LAK, whole hole": 532.55}, "mean_energy_eV": {"r²SCAN, whole hole": 538.87, "r²SCAN, half a hole": 539.36, "LAK, whole hole": 538.8}}, "absorption_with_the_defect": {"cross-section_in_Mb_at_every_0.5_eV_from_528_eV": {"r²SCAN, whole hole": "0.00 0.00 0.00 0.00 0.00 0.00 0.00 0.00 0.00 0.00 0.01 0.05 0.15 0.33 0.54 0.67 0.76 0.91 1.14 1.30 1.19 1.12 1.35 1.42 1.13 0.87 0.69 0.63 0.59 0.51 0.45 0.40 0.36 0.36 0.37 0.36 0.35 0.38 0.43 0.48 0.46", "r²SCAN, half a hole": "0.00 0.00 0.00 0.00 0.00 0.00 0.00 0.00 0.00 0.01 0.03 0.08 0.15 0.26 0.39 0.47 0.54 0.59 0.71 0.88 0.95 0.93 0.97 1.10 1.27 1.39 1.35 1.23 1.06 0.87 0.75 0.61 0.54 0.52 0.48 0.43 0.42 0.47 0.54 0.54 0.52", "LAK, whole hole": "0.00 0.00 0.00 0.00 0.00 0.00 0.00 0.00 0.00 0.00 0.02 0.06 0.17 0.35 0.57 0.72 0.83 0.96 1.12 1.21 1.12 1.08 1.26 1.30 1.05 0.85 0.71 0.64 0.58 0.50 0.46 0.41 0.36 0.37 0.37 0.34 0.32 0.36 0.42 0.46 0.45"}, "peaks_in_eV_(and_Mb)": {"r²SCAN, whole hole": "537.5 (1.30), 539.3 (1.45)", "r²SCAN, half a hole": "540.6 (1.40)", "LAK, whole hole": "537.5 (1.21), 539.3 (1.33)"}, "edge_eV": {"r²SCAN, whole hole": 534.3, "r²SCAN, half a hole": 534.46, "LAK, whole hole": 534.25}, "mean_energy_eV": {"r²SCAN, whole hole": 539.97, "r²SCAN, half a hole": 540.82, "LAK, whole hole": 539.92}}, "change_from_the_perfect_film_eV": {"edge": {"r²SCAN, whole hole": 1.61, "r²SCAN, half a hole": 1.62, "LAK, whole hole": 1.7}, "mean energy": {"r²SCAN, whole hole": 1.1, "r²SCAN, half a hole": 1.46, "LAK, whole hole": 1.12}}, "run_times": ["r²SCAN ground state, with core levels and field gradients, in VASP, 2 runs (168 to 169 atoms): 549 to 736 s each on 16 vCPUs (AMD EPYC, Intel Xeon).", "r²SCAN single point with a core hole, and its absorption at that density, in VASP, 2 runs (168 to 169 atoms): 1,931 to 2,008 s each on 16 vCPUs (AMD EPYC).", "r²SCAN single point with half a core hole, and its absorption at that density, in VASP, 2 runs (168 to 169 atoms): 2,185 to 2,952 s each on 16 vCPUs (AMD EPYC).", "LAK single point with a core hole, and its absorption at that density, in VASP, 2 runs (168 to 169 atoms): 2,237 to 2,635 s each on 16 vCPUs (AMD EPYC).", "LAK ground state, with core levels and field gradients, in VASP, 2 runs (168 to 169 atoms): 638 to 845 s each on 16 vCPUs (AMD EPYC)."]}